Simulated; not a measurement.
{"formula": "NaBa2Nb5O15", "space_group": "P4bm", "property": "spin–orbit splittings at the band edges", "method": {"name": "r²SCAN with spin–orbit coupling", "program": "dft", "known_error": "In our tests on 11 semiconductors with no atom heavier than tellurium, r²SCAN's split-off energies were typically 5% under the measured ones (in Carrier and Wei, arXiv:cond-mat/0403409), while its gaps are usually too narrow, and its spin splittings have had only one test against measurement (Sakano et al., arXiv:1205.3005)."}, "notes": ["The bands, and so the gap, were made self-consistent with spin–orbit coupling, with no atom moved.", "Coordinates of k are in the reciprocal axes of the conventional cell.", "The remaining notes are on the crystal's structure and ground state.", "In a wide-gap oxide of Ti, V, Nb, Ta, Mo or W, the gap in r²SCAN is typically 0 to 15% below the measured edge of absorption, by our tests."], "values": {"r²SCAN_gap_without_the_coupling_eV": 3.04, "r²SCAN_gap_with_the_coupling_eV": 3.03, "valence_top_at": "near k = (0.25, 0.25, 0.5)", "conduction_bottom_at": "near k = (0.08, 0, 0)", "valence_spin_splitting_meV": 0, "conduction_spin_splitting_meV": 8, "conduction_spin_splitting_coefficient_α_eV_Å": 0.1}, "measured": ["Measured on Ba2NaNb5O15 (Cmm2): band gap 3.47 eV (single crystal, indirect, undoped polydomain crystal, grown from Na-poor composition, optical absorption)."], "structure": {"cell": {"a": 12.474, "c": 4.058}, "sites": [["Na", "2a", 0, 0, 0.0049], ["Ba", "4c", 0.1715, 0.6715, 0.0534], ["Nb", "2b", 0.5, 0, 0.5399], ["Nb", "8d", 0.0751, 0.2087, 0.5444], ["O", "2b", 0.5, 0, 0.089], ["O", "4c", 0.2818, 0.7818, 0.5872], ["O", "8d", 0.0063, 0.6566, 0.5958], ["O", "8d", 0.0687, 0.8586, 0.6045], ["O", "8d", 0.0774, 0.2048, 0.0937]], "relaxed_in": "r²SCAN", "starting_structure": "a calculated one from the Materials Project"}, "ground_state": {"method": "r²SCAN", "program": "dft", "energy_above_hull_meV_per_atom": 12, "magnetic_order": "none"}, "notes_on_the_results": {"notes": ["Without the coupling, neither edge is a threefold level that lies clear of the other bands, so no split-off energy is given.", "Spins at the valence edge: the band's two branches lie within 1 meV of each other. The edge lies 0.178 Å⁻¹ from Z, where time reversal makes them meet, and 9.2 meV higher than the band there. That is more than the splitting, so the edge has been moved by something else, and no linear coefficient describes it.", "Spins at the conduction edge: the band's two branches lie 7.7 meV apart. The edge lies 0.042 Å⁻¹ from Γ, where time reversal makes them meet, and 2.9 meV lower than the band there. Near Γ they part by 2αk, with a linear coefficient α of 0.10 eV Å across [0 0 1] and next to nothing along it. The spins circle round the point at right angles to k, in Rashba's pattern. Their component along any one axis makes up at most 50% of their squared length, with each direction of k weighted by its splitting squared. Rashba's pattern makes up 100% of the spins' squared length, with the same weights."]}, "run_times": {"this_property": ["r²SCAN+SOC single point with band energies (46 atoms, 16 k-points, with a search for the band edges over many further k-points): 4.4 min on 16 vCPUs (AMD EPYC)."]}}